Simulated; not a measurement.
{"title": "A matched pair for the selective deposition of HfO₂: HfCp(NMe₂)₃, with AcOH as the inhibitor, on Cu(111) and on SiO₂", "precursor": "HfCp(NMe₂)₃ [(cyclopentadienyl)tris(dimethylamido)hafnium]", "inhibitor": "AcOH [acetic acid]", "co-reactant": "H₂O [water]", "series": ["Selective deposition: each precursor, after AcOH [acetic acid], on two surfaces. The first is bare Cu(111), and the second is amorphous SiO₂ with 4.1 OH per nm²", "Selective deposition: HfCp(NMe₂)₃ [(cyclopentadienyl)tris(dimethylamido)hafnium], after each inhibitor, on two surfaces. The first is bare Cu(111), and the second is amorphous SiO₂ with 4.1 OH per nm²"], "method": "Plane-wave PAW DFT, on periodic slabs. Learned potentials quenched any glass and proposed the poses and paths, and r²SCAN+rVV10 refined the lowest, so it gives the structures, bond lengths and charges. The other functionals' energies are single points on those structures, with hybrids only where the slab has a gap. A lower pose or path may exist, and only a few sorts of first reaction were searched. On a layer those were up to three sorts at what is left of the surface, and one attack on the inhibitor.", "known_errors": "Such calculations failed our test of whether they predict a measured selectivity. A kinetic rule, which we fixed beforehand, turned their energies into a call of growth on one surface, on the other, or with no selectivity. It was right for 22 of 50 published cases (44%), where always saying “no selectivity” is right for 25. Of the 25 selective cases it got 6 and had 3 backwards, and it called 9 of the other 25 selective. Where all the functionals agreed it was right for 19 of 38. On 24 further cases it got 11, as does that same guess. This tests the slabs, the energies and that rule together, and says nothing of any one energy's accuracy. The simpler comparisons of rates that are given here weren't tested themselves, and neither they nor the methods' agreement should be read as a forecast of whether or where a film grows. Each surface is one small, ideal patch, which is taken to stay as it is. A rate is that of the most reactive site that was found, however scarce, so a face with few such sites can seem as reactive as one with many. Steps, grain boundaries, dirt, later reactions, the precursor's decomposition in the gas and the growth of nuclei are left out, so a ratio of first steps' rates isn't a film's selectivity. This method's transition states missed our check against measurements: r²SCAN+rVV10 put 18 of 19, mostly of small molecules on silicon and metals, lower against the gas than experiments do, and was off by 0.38 eV on average (76% of their mean size, or 3.7 decades in a rate at 250 °C), and rev-vdW-DF2 by 0.30 eV (59%). A second check judged r²SCAN+rVV10's mean errors by pass marks that we fixed beforehand. Its measurements are mostly of small molecules, and its desorptions mostly of weakly bound ones, near 200 K. The 55 free-energy barriers to desorption from metals were 22% off, mostly too high, which passes, but is no better than guessing one value for all (rev-vdW-DF2 was 30% off, mostly too low, and misses). Without Au and Ag r²SCAN+rVV10's error is 32%, which would miss. The 31 on bare oxides and graphite were 18% off, which passes (rev-vdW-DF2 was 29% off, and misses). The 20 prefactors of desorption were 1.5 decades off, mostly too high, which only just passes, but is no better than guessing one value for all. The 16 free-energy barriers to a first reaction on metals were 26% off, mostly too low, which misses (rev-vdW-DF2 was 26% off, mostly too low, and misses). The 14 free-energy barriers to a layer's decomposition on metals were 51% off, mostly too high, which misses, and is no better than guessing one value for all (rev-vdW-DF2 was 50% off, and misses). The worst was four times too high, in a perfect layer that left its fragments no free site, and 3 more layers gave no value. The 10 chances that a precursor reacts at a collision were 4.2 decades off, too high in 8, which misses, and is no better than guessing one value for all (rev-vdW-DF2 was 4.0 decades off, too high in 8, and misses). About half of those references are our estimates from the dose that saturates a face, whereas the calculation is for its best site. The 12 chances that H₂ or CH₄ reacts at a collision with a metal were 1.6 decades off, too high in 12, which passes (rev-vdW-DF2 was 1.0 decades off, too high in 10, and passes). The 43 full layers' densities were 27% off, which misses. On metals the outcome was right for 42 of 43 molecules that react on heating, and 18 of 27 that leave whole, which misses. Another 5 of its slowest cases hadn't ended. No rate was checked for a precursor of Mo, Ru or Hf, on a native oxide, or for any precursor on a layer. The SiO₂ slab isn't in its lowest form. The values here count from the slab as it was prepared, unless they say otherwise.", "definitions": "Energies are electronic ones, in eV, with no zero-point term. A binding energy, a top and a reaction energy count from the surface and the molecule apart, and are negative where they lie lower. A reaction's top is its highest saddle, or what stands in for one, and its products may lie higher still. Its barrier is that top above the whole molecule's bound state, as it's given. No barrier was searched between that state and the gas or a path's start, so the desorption barrier is taken as the binding's size. A reaction's values are those of the site where its path was followed, and its product may lie lower at another. A table of the fastest reaction's rates takes each method's own fastest at each temperature. But on a layer each reaction's way in from the gas was followed too, and gives the top where it's the harder step. A layer's loss counts from the intact layer, with any co-reactant apart. It's that of one of the better-held molecules, so a weaker one may go sooner, and the last ones later. A method that has no value for it is given r²SCAN+rVV10's in the fates. Those and the uptakes are a freshly dosed layer's, before any co-reactant. A star marks what is bound to the surface, and ·H a molecule or ligand that has taken up a hydrogen.", "rates": {"about": "Rates are by transition-state theory, from each named method's energies on r²SCAN+rVV10's structures, with a value for each temperature. The spread is the range of the methods' logarithms. rev-vdW-DF2 and optB88-vdW are close kin, so their agreement shows little. Gases are ideal, with their translation, rigid rotation, symmetry number and spin. Calculated vibrations are r²SCAN+rVV10's harmonic ones, of the whole molecule and of the surface's light atoms that it engages. A small imaginary one counts as real, and any under 50 cm⁻¹ is raised to that. Estimated vibrations come from a rule of ours, which turns a gas's rigid motions into soft vibrations and is fitted to calculated ones, so their prefactors are only typical ones. On 919 calculated states, most of them outside that fit, it misses the free energy's thermal part by 12% on average (about 13-fold in a rate at 280 °C), and by far more with bulky ligands, so it's shifted to match a like calculated state where there is one. For a bulky precursor that is bonded or reacting on an insulator's layer, that shift instead comes from fits of ours to how tightly its structure is held, made on about 4,000 calculated states. With each face left out in turn, they miss those states' thermal part by 5% on average (about threefold in a rate at 250 °C). They're less sure in the most crowded states, and at a top that is no saddle. On a conductor's layer the same fits are used, and are less sure, since they were made on insulators. They're corrected there by half of their mean miss on the clean face, for that precursor or else for others. Every site is taken to cover 0.2 nm², to match the calculated one, to ignore its neighbours and to trap each molecule that strikes it while it's empty. Desorption follows from that by detailed balance. “At once” marks a constant over kT/h, about 10¹³ s⁻¹, where this theory fails and no spread is given. A reaction's rate is how fast an unreacted site is converted for good, if that were its only reaction. A product can fall back until its by-product leaves, or until a further step uses it up, which is assumed to take a second. Only the time that a site spends unreacted is counted, so a rate can exceed that step's. A layer's group that leaves as a molecule counts as lost only once it's in the gas. An H atom that splits off an arriving molecule on a metal is assumed not to return. The rate includes the wait for a molecule, so it can't exceed the collisions, and methods that all reach that limit may still differ on the barrier. Tunnelling, other conformers and a weakly bound molecule's free gliding are left out, so the spread isn't the whole error. These are single steps on an ideal face, and not rates of growth.", "celsius": [150, 250, 350], "pressures_Pa": {"precursor": 10, "inhibitor": 100, "co-reactant": 100}}, "surfaces": {"Cu(111)": {"is": "bare Cu(111)", "work_function_eV": {"r²SCAN+rVV10": 4.93}}, "SiO₂": {"is": "amorphous SiO₂ with 4.1 OH per nm²", "note": "This is one patch of 1.5 nm² of one glass, whose sites differ from each other and from other patches'. It has strained small rings, and hollows about 5 Å deep.", "slab's_band_edges_from_the_vacuum_eV": {"r²SCAN+rVV10": {"highest_filled": -8.15, "lowest_empty": -1.93}, "HSE06-D3(BJ)": {"highest_filled": -9.09, "lowest_empty": -1.75}}}}, "precursor_on_the_clean_surfaces": {"Cu(111)": {"cell": "0.88 nm², 64 atoms before the gas, 4×4 k-points and 510 eV", "doubts": ["Some of these results are doubtful; see the notes after them."], "whole_molecule": {"held_by": "3 bonds between its N and the face's Cu and 3 bonds between its Hf and the face's Cu", "shortest_distances_Å": {"its N to the face's Cu": 2.24, "its Hf to the face's Cu": 3.09}, "its_most_stretched_bond": "Hf–N, by 4%", "bader_charge_of_the_bound_molecule_e": 0.0, "binding_energy_eV": {"r²SCAN+rVV10": -1.37, "rev-vdW-DF2": -0.8, "optB88-vdW": -1.01, "spread": "0.57 eV (42%)"}, "vibrations": "calculated", "desorption": {"log10_prefactor_per_second_at_250_C": 21.4, "log10_rate_constant_per_second": {"r²SCAN+rVV10": [5.9, 8.9, 10.8], "rev-vdW-DF2": [12.6, "at once", "at once"], "optB88-vdW": [10.1, 12.3, "at once"], "spread": [6.7, null, null]}}}, "fastest_reaction_by_r²SCAN+rVV10_at_250_C": {"equation": "HfCp(NMe₂)₃ → C₁₁H₂₂HfN₃* + H*, by C–H scission", "doubts": ["Some of these results are doubtful; see the notes after them."], "sort": "scission of one of its C–H bonds", "lengths_at_its_top_Å": {"C–H, parting": 1.83}, "bader_charge_of_the_gas's_atoms_at_its_end_e": 0.03, "reaction_energy_eV": {"r²SCAN+rVV10": -0.87, "rev-vdW-DF2": -0.5, "optB88-vdW": -0.7, "spread": "0.37 eV (43%)"}, "vibrations": "calculated", "log10_prefactor_per_second_at_250_C": 15.0, "notes_on_the_results": {"doubts": ["By r²SCAN+rVV10 at 250 °C its H could return within a second, so its rate holds only if that H is carried off."]}}, "other_reactions": [{"equation": "HfCp(NMe₂)₃ → Hf(C₅H₅)(NMe₂)₂* + NMe₂*", "doubts": ["Some of these results are doubtful; see the notes after them."], "r²SCAN+rVV10": {"reaction_energy_eV": -1.3}, "notes_on_the_results": {"doubts": ["At 250 °C its product mostly falls back.", "On its path the molecule comes near its periodic image, so the values include that contact."]}}, {"equation": "HfCp(NMe₂)₃ → Hf(NMe₂)₃* + C₅H₅*", "doubts": ["Some of these results are doubtful; see the notes after them."], "r²SCAN+rVV10": {"reaction_energy_eV": -1.75}, "notes_on_the_results": {"doubts": ["Another proposed path, which might be lower, came to nothing in DFT.", "On its path the molecule comes near its periodic image, so the values include that contact.", "Its reaction energy is that of a lower form of the product, to which no way was calculated."]}}], "notes_on_the_results": {"doubts": ["The bound molecule comes within 2.3 Å of its periodic image, so its energy includes that contact."]}}, "SiO₂": {"cell": "1.45 nm², 101 atoms before the gas, 1×1 k-points and 540 eV", "doubts": ["Some of these results are doubtful; see the notes after them."], "whole_molecule": {"held_by": "1 hydrogen bond between its N and the face's H", "shortest_distances_Å": {"its N to the face's H": 1.6}, "its_most_stretched_bond": "Hf–N, by 5%", "bader_charge_of_the_bound_molecule_e": 0.15, "binding_energy_eV": {"r²SCAN+rVV10": -1.3, "rev-vdW-DF2": -1.15, "optB88-vdW": -1.51, "HSE06-D3(BJ)": -1.37, "ωB97M-V": -1.32, "spread": "0.36 eV (28%)"}, "vibrations": "calculated", "desorption": {"log10_prefactor_per_second_at_250_C": 20.6, "log10_rate_constant_per_second": {"r²SCAN+rVV10": [6.2, 9.0, 10.9], "rev-vdW-DF2": [8.0, 10.4, 12.0], "optB88-vdW": [3.7, 6.9, 9.1], "HSE06-D3(BJ)": [5.4, 8.3, 10.3], "ωB97M-V": [6.0, 8.8, 10.7], "spread": [4.3, 3.5, 2.9]}}}, "fastest_reaction_by_r²SCAN+rVV10_at_250_C": {"equation": "O–H* + HfCp(NMe₂)₃ → O–Hf(C₅H₅)(NMe₂)₂* + HNMe₂", "sort": "exchange of its NMe₂ with the face's O–H", "lengths_at_its_top_Å": {"O–H, parting": 1.85, "H–N, forming": 1.02, "Hf–O, forming": 2.92}, "reaction_energy_with_the_by_product_in_the_gas_eV": {"r²SCAN+rVV10": -1.74, "rev-vdW-DF2": -1.66, "optB88-vdW": -1.95, "HSE06-D3(BJ)": -1.9, "ωB97M-V": -1.85, "spread": "0.29 eV (17%)"}, "desorption_barrier_of_the_by_product_eV": {"r²SCAN+rVV10": 0.58, "rev-vdW-DF2": 0.46, "optB88-vdW": 0.57, "HSE06-D3(BJ)": 0.44, "ωB97M-V": 0.62, "spread": "0.18 eV (31%)"}, "vibrations": "calculated"}, "other_reactions": [{"equation": "O–H* + HfCp(NMe₂)₃ → O–Hf(NMe₂)₃* + CpH", "doubts": ["Some of these results are doubtful; see the notes after them."], "r²SCAN+rVV10": {"reaction_energy_with_the_by_product_in_the_gas_eV": -0.67}, "notes_on_the_results": {"doubts": ["Another proposed path, which might be lower, came to nothing in DFT."]}}], "notes_on_the_results": {"doubts": ["One of its paths starts from a minimum at about -1.8 eV in r²SCAN+rVV10, which lies below the bound molecule but wasn't counted as whole. A molecule that settles there is held more firmly, and may face higher barriers, than is given."]}}}, "inhibitor_on_the_clean_surfaces": {"Cu(111)": {"cell": "0.88 nm², 64 atoms before the gas, 4×4 k-points and 540 eV", "whole_molecule": {"held_by": "1 bond between its O and the face's Cu", "shortest_distances_Å": {"its O to the face's Cu": 2.08}, "bader_charge_of_the_bound_molecule_e": -0.03, "binding_energy_eV": {"r²SCAN+rVV10": -0.67, "rev-vdW-DF2": -0.47, "optB88-vdW": -0.52, "spread": "0.20 eV (30%)"}, "vibrations": "calculated", "desorption": {"log10_prefactor_per_second_at_250_C": 16.1, "log10_rate_constant_per_second": {"r²SCAN+rVV10": [9.0, 10.4, 11.3], "rev-vdW-DF2": [11.4, 12.3, 12.9], "optB88-vdW": [10.8, 11.8, 12.5], "spread": [2.4, 1.9, 1.6]}}}, "fastest_reaction_by_r²SCAN+rVV10_at_250_C": {"equation": "AcOH → OAc* + H*, by O–H scission", "doubts": ["Some of these results are doubtful; see the notes after them."], "sort": "scission of its O–H bond", "lengths_at_its_top_Å": {"O–H, parting": 1.51}, "bader_charge_of_the_gas's_atoms_at_its_end_e": -0.95, "reaction_energy_eV": {"r²SCAN+rVV10": -1.16, "rev-vdW-DF2": -0.72, "optB88-vdW": -0.79, "spread": "0.44 eV (38%)"}, "vibrations": "calculated", "log10_prefactor_per_second_at_250_C": 13.1, "notes_on_the_results": {"doubts": ["By r²SCAN+rVV10 at 250 °C its H could return within a second, so its rate holds only if that H is carried off."]}}, "other_reactions": [{"equation": "AcOH → C₂H₃O₂* + H*, by C–H scission", "r²SCAN+rVV10": {"reaction_energy_eV": -0.23}}]}, "SiO₂": {"cell": "1.45 nm², 101 atoms before the gas, 1×1 k-points and 540 eV", "whole_molecule": {"held_by": "2 hydrogen bonds between its O and the face's H and 1 hydrogen bond between its H and the face's O", "shortest_distances_Å": {"its O to the face's H": 1.74, "its H to the face's O": 1.82}, "bader_charge_of_the_bound_molecule_e": 0.03, "binding_energy_eV": {"r²SCAN+rVV10": -1.1, "rev-vdW-DF2": -1.05, "optB88-vdW": -1.18, "HSE06-D3(BJ)": -1.12, "ωB97M-V": -1.06, "spread": "0.13 eV (12%)"}, "vibrations": "calculated", "desorption": {"log10_prefactor_per_second_at_250_C": 17.8, "log10_rate_constant_per_second": {"r²SCAN+rVV10": [5.9, 8.2, 9.7], "rev-vdW-DF2": [6.5, 8.7, 10.1], "optB88-vdW": [4.9, 7.4, 9.0], "HSE06-D3(BJ)": [5.7, 8.0, 9.6], "ωB97M-V": [6.4, 8.6, 10.0], "spread": [1.6, 1.3, 1.1]}}}, "fastest_reaction_by_r²SCAN+rVV10_at_250_C": {"equation": "OH* + AcOH → OAc* + H₂O", "sort": "condensation of its O–H with the face's O–H group", "lengths_at_its_top_Å": {"O–H, parting": 1.17, "Si–O, parting": 1.78, "H–O, forming": 1.22, "Si–O, forming": 1.84}, "reaction_energy_with_the_by_product_in_the_gas_eV": {"r²SCAN+rVV10": 0.02, "rev-vdW-DF2": 0.08, "optB88-vdW": -0.01, "HSE06-D3(BJ)": 0.03, "ωB97M-V": -0.02, "spread": "0.10 eV"}, "the_same_with_the_product_settled_to_a_lower_form_which_the_rates_do_not_use_eV": {"r²SCAN+rVV10": -0.14, "rev-vdW-DF2": -0.14, "optB88-vdW": -0.2, "HSE06-D3(BJ)": -0.17, "ωB97M-V": -0.16, "spread": "0.06 eV (43%)"}, "desorption_barrier_of_the_by_product_eV": {"r²SCAN+rVV10": 0.55, "rev-vdW-DF2": 0.53, "optB88-vdW": 0.59, "HSE06-D3(BJ)": 0.54, "ωB97M-V": 0.48, "spread": "0.11 eV (20%)"}, "vibrations": "calculated", "log10_prefactor_per_second_at_250_C": 12.2}, "other_reactions": [{"equation": "AcOH → OAc* + H*, by O–H scission, opening one of the face's Si–O bonds", "doubts": ["Its top is the highest structure on the lowest way through all that DFT's search calculated, and may be no true saddle.", "Some of these results are doubtful; see the notes after them."], "r²SCAN+rVV10": {"reaction_energy_eV": -0.92}, "notes_on_the_results": {"doubts": ["At 250 °C its product mostly falls back.", "Its top has no imaginary vibration among the atoms that were moved, so it's very flat, or needs more of the face to move."]}}]}}, "inhibitor_layers": {"Cu(111)": {"form": "a layer of C₂H₃O₂ from AcOH, held by O–Cu bonds (AcOH → C₂H₃O₂* + ½ H₂)", "molecules_in_the_cell": 10, "molecules_per_nm2": 6.7, "height_Å": 4.5, "bonds_to_the_face": {"O–Cu": {"for_each_molecule": 2.2, "mean_Å": 2.01}}, "share_of_the_face_hidden_from_above": 0.97, "widest_opening_from_above_Å": 0.6, "widest_opening_with_one_missing_Å": 2.1, "energy_of_adding_the_first_eV": {"r²SCAN+rVV10": -0.81, "rev-vdW-DF2": -0.52, "optB88-vdW": -0.62, "spread": "0.29 eV (36%)"}, "loss_by_heat": {"equation": "C₂H₃O₂* → C₂H₃O* + O*", "doubts": ["An acid's layer on a metal may also decompose by C–H scission, which wasn't searched, and so may go far sooner than this.", "Some of these results are doubtful; see the notes after them."], "reaction_energy_eV": {"r²SCAN+rVV10": 2.23, "rev-vdW-DF2": 2.28, "optB88-vdW": 2.32, "spread": "0.09 eV (4%)"}, "vibrations": "calculated and estimated", "log10_rate_of_crossing_its_top_per_molecule_per_second": {"r²SCAN+rVV10": [-14.0, -8.8, -5.3], "rev-vdW-DF2": [-14.0, -8.8, -5.3], "optB88-vdW": [-14.5, -9.2, -5.6], "spread": [0.5, 0.4, 0.3]}, "notes_on_the_results": {"doubts": ["By r²SCAN+rVV10 at 250 °C its product mostly falls back, so its rate of crossing is an upper limit on its decomposing by this path.", "In C₂H₃O₂* → C₂H₃O* + O* nothing was followed to the gas. Its products lie where the path ended, which may be far above their lowest places. So the molecule may decompose nearly as fast as it crosses that top.", "At the top of C₂H₃O₂* → CH₃* + CO₂ one of the face's Cu atoms is pulled 3.0 Å out of it. The top's energy includes that, so it isn't the reaction's on a flat face."]}}, "loss_by_H₂O": {"equation": "C₂H₃O₂* + H₂O → AcOH + OH*", "doubts": ["Some of these results are doubtful; see the notes after them."], "reaction_energy_with_the_by_product_in_the_gas_eV": {"r²SCAN+rVV10": 0.68, "rev-vdW-DF2": 0.58, "optB88-vdW": 0.72, "spread": "0.14 eV (21%)"}, "vibrations": "calculated", "log10_rate_per_molecule_per_second": {"r²SCAN+rVV10": [-0.4, 0.9, 1.3], "rev-vdW-DF2": [-1.0, -0.6, -0.3], "optB88-vdW": [-1.1, -0.4, -0.1], "spread": [0.7, 1.5, 1.6]}, "notes_on_the_results": {"doubts": ["This is of H₂O's binding. The face has rearranged under the bound molecule, in that 2 of its Cu–O bonds parted. The binding includes that, and no barrier to it was searched for."]}}}, "SiO₂": {"form": "a layer of C₂H₃O₂ from AcOH, held by O–Si bonds, in place of some of the face's OH (AcOH + OH* → C₂H₃O₂* + H₂O)", "molecules_in_the_cell": 5, "molecules_per_nm2": 3.4, "height_Å": 2.2, "bonds_to_the_face": {"O–Si": {"for_each_molecule": 1.0, "mean_Å": 1.65}}, "hydrogen_bonds": {"the face's O–H to its O": {"for_each_molecule": 0.2, "mean_Å": 1.73}}, "share_of_the_face_hidden_from_above": 0.6, "widest_opening_from_above_Å": 4.5, "widest_opening_with_one_missing_Å": 7.0, "face's_protons_left_in_the_cell": {"O–H": 1}, "energy_of_adding_the_first_eV": {"r²SCAN+rVV10": -0.14, "rev-vdW-DF2": -0.14, "optB88-vdW": -0.2, "HSE06-D3(BJ)": -0.17, "ωB97M-V": -0.16, "spread": "0.06 eV (43%)"}, "loss_by_heat": {"equation": "C₂H₃O₂* + H* → AcOH", "doubts": ["Some of these results are doubtful; see the notes after them."], "reaction_energy_with_the_by_product_in_the_gas_eV": {"r²SCAN+rVV10": 1.58, "rev-vdW-DF2": 1.35, "optB88-vdW": 1.54, "HSE06-D3(BJ)": 1.57, "ωB97M-V": 1.6, "spread": "0.25 eV (16%)"}, "vibrations": "calculated", "log10_rate_per_molecule_per_second": {"r²SCAN+rVV10": [0.2, 3.3, 5.2], "rev-vdW-DF2": [2.6, 4.8, 6.3], "optB88-vdW": [0.8, 3.9, 5.8], "HSE06-D3(BJ)": [0.0, 2.8, 4.6], "ωB97M-V": [0.0, 3.3, 5.2], "spread": [2.6, 2.0, 1.7]}, "notes_on_the_results": {"doubts": ["The step C₂H₃O₂* + H* → AcOH uses up a cell's 1 remaining acidic H, so by itself it can take at most 1 of its 5 molecules, and only thins the layer.", "The layer is crowded, in that its weakest molecule gains 0.3 eV less than a lone one in r²SCAN+rVV10. Any one molecule's loss can relieve that, so a fast loss may only thin the layer."]}}, "loss_by_H₂O": {"equation": "C₂H₃O₂* + H₂O → AcOH + OH*", "doubts": ["Some of these results are doubtful; see the notes after them."], "reaction_energy_with_the_by_product_in_the_gas_eV": {"r²SCAN+rVV10": 0.1, "rev-vdW-DF2": 0.1, "optB88-vdW": 0.23, "HSE06-D3(BJ)": 0.15, "ωB97M-V": 0.18, "spread": "0.13 eV (130%)"}, "vibrations": "calculated", "log10_rate_per_molecule_per_second": {"r²SCAN+rVV10": [2.2, 2.0, 1.9], "rev-vdW-DF2": [1.5, 1.4, 1.3], "optB88-vdW": [1.3, 1.3, 1.2], "HSE06-D3(BJ)": [0.7, 0.7, 0.8], "ωB97M-V": [-0.1, 0.1, 0.3], "spread": [2.3, 1.9, 1.6]}, "notes_on_the_results": {"doubts": ["One of its bonds parts where no saddle was located, so its saddle is that of another stage.", "The layer is crowded, in that its weakest molecule gains 0.3 eV less than a lone one in r²SCAN+rVV10. Any one molecule's loss can relieve that, so a fast loss may only thin the layer."]}}}}, "precursor_on_a_full_layer": {"Cu(111)": {"cell": "1.48 nm², with 178 atoms in the slab and its layer, 2×2 k-points and a cutoff of 540 eV", "not_searched": ["The clean face's reaction HfCp(NMe₂)₃ → Hf(NMe₂)₃* + C₅H₅* wasn't searched here.", "The products of scission of its Hf–NMe₂ bond didn't keep their bonds as DFT relaxed them."], "whole_molecule": {"held_by": "no bond or hydrogen bond, going by distances", "shortest_distances_Å": {"its H to an inhibitor's H": 2.28}, "height_of_its_Hf_above_the_undisturbed_layer's_highest_heavy_atom_Å": 4.3, "bader_charge_of_the_bound_molecule_e": 0.01, "binding_energy_eV": {"r²SCAN+rVV10": -0.56, "rev-vdW-DF2": -0.5, "optB88-vdW": -0.77, "spread": "0.27 eV (48%)"}, "vibrations": "estimated", "desorption": {"log10_rate_constant_per_second": {"r²SCAN+rVV10": ["at once", "at once", "at once"], "rev-vdW-DF2": ["at once", "at once", "at once"], "optB88-vdW": [11.3, 12.8, "at once"]}}}, "fastest_reaction_by_r²SCAN+rVV10_at_250_C": {"equation": "HfCp(NMe₂)₃ → C₁₁H₂₂HfN₃* + H*, by C–H scission", "doubts": ["Some of these results are doubtful; see the notes after them."], "sort": "scission of one of its C–H bonds", "lengths_at_its_top_Å": {"C–H, parting": 1.91}, "reaction_energy_eV": {"r²SCAN+rVV10": 0.78, "rev-vdW-DF2": 0.99, "optB88-vdW": 0.66, "spread": "0.33 eV (42%)"}, "vibrations": "estimated", "log10_prefactor_per_second_at_250_C": 10.8, "notes_on_the_results": {"doubts": ["By r²SCAN+rVV10 at 250 °C its H could return within a second, so its rate holds only if that H is carried off.", "Its product has a HfC₁₁H₂₂N₃ with no bond to the face or the layer. Whether that would stay wasn't calculated.", "The search moved inhibitors by up to 1.6 Å across the face, and the energies include that. No barrier to those moves was calculated, so the layer may block more than this shows."]}}}, "SiO₂": {"note": "These take the layer as given, though r²SCAN+rVV10 doesn't show it to stay at 150 or 250 or 350 °C.", "cell": "1.45 nm², with 126 atoms in the slab and its layer, 1×1 k-points and a cutoff of 540 eV", "not_searched": ["The clean face's reaction O–H* + HfCp(NMe₂)₃ → O–Hf(NMe₂)₃* + CpH wasn't searched here."], "whole_molecule": {"held_by": "no bond or hydrogen bond, going by distances", "shortest_distances_Å": {"its H to an inhibitor's O": 2.41}, "height_of_its_Hf_above_the_undisturbed_layer's_highest_heavy_atom_Å": 1.4, "bader_charge_of_the_bound_molecule_e": 0.03, "binding_energy_eV": {"r²SCAN+rVV10": -0.79, "rev-vdW-DF2": -0.7, "optB88-vdW": -1.02, "HSE06-D3(BJ)": -0.82, "ωB97M-V": -0.87, "spread": "0.32 eV (41%)"}, "vibrations": "estimated", "desorption": {"log10_prefactor_per_second_at_250_C": 19.1, "log10_rate_constant_per_second": {"r²SCAN+rVV10": [11.0, 12.6, "at once"], "rev-vdW-DF2": [12.1, "at once", "at once"], "optB88-vdW": [8.2, 10.3, 11.7], "HSE06-D3(BJ)": [10.7, 12.3, "at once"], "ωB97M-V": [10.1, 11.9, 13.0], "spread": [3.9, null, null]}}}, "fastest_reaction_by_r²SCAN+rVV10_at_250_C": {"equation": "O–H* + HfCp(NMe₂)₃ → O–Hf(C₅H₅)(NMe₂)₂* + HNMe₂", "doubts": ["Some of these results are doubtful; see the notes after them."], "sort": "exchange of its NMe₂ with the face's O–H", "lengths_at_its_top_Å": {"O–H, parting": 2.05, "H–N, forming": 1.02, "Hf–O, forming": 2.79}, "reaction_energy_with_the_by_product_in_the_gas_eV": {"r²SCAN+rVV10": -0.39, "rev-vdW-DF2": -0.13, "optB88-vdW": -0.47, "HSE06-D3(BJ)": -0.29, "ωB97M-V": -0.59, "spread": "0.46 eV (118%)"}, "desorption_barrier_of_the_by_product_eV": "The products lie under 0.1 eV higher apart than where the path ended, which may be a strained state.", "vibrations": "estimated", "log10_prefactor_per_second_at_250_C": 9.2, "notes_on_the_results": {"doubts": ["Its saddle is so flat that the precursor's and the reacting atoms' vibrations show no unstable mode, so it may be only a shoulder."]}}, "other_reactions": [{"equation": "[C₂H₃O₂]* + HfCp(NMe₂)₃ → NMe₂* + [C₂H₃O₂]Hf(C₅H₅)(NMe₂)₂, where the inhibitor's group is in square brackets", "doubts": ["Some of these results are doubtful; see the notes after them."], "r²SCAN+rVV10": {"reaction_energy_with_the_by_product_in_the_gas_eV": -0.81}, "notes_on_the_results": {"doubts": ["Its saddle wasn't followed down to the reactants and the products.", "Its product is a lower form that another search met, perhaps at another place, and no path to that form was searched."]}}]}}, "precursor_on_a_layer_with_one_molecule_missing": {"Cu(111)": {"cell": "1.48 nm², with 171 atoms in the slab and its layer, 2×2 k-points and a cutoff of 540 eV", "not_searched": ["The clean face's reaction HfCp(NMe₂)₃ → Hf(NMe₂)₃* + C₅H₅* wasn't searched here."], "whole_molecule": {"held_by": "no bond or hydrogen bond, going by distances", "shortest_distances_Å": {"its H to an inhibitor's C": 2.45}, "height_of_its_Hf_above_the_undisturbed_layer's_highest_heavy_atom_Å": 2.7, "bader_charge_of_the_bound_molecule_e": 0.01, "binding_energy_eV": {"r²SCAN+rVV10": -0.75, "rev-vdW-DF2": -0.49, "optB88-vdW": -0.87, "spread": "0.38 eV (51%)"}, "vibrations": "estimated", "desorption": {"log10_prefactor_per_second_at_250_C": 19.1, "log10_rate_constant_per_second": {"r²SCAN+rVV10": [11.4, 12.9, "at once"], "rev-vdW-DF2": ["at once", "at once", "at once"], "optB88-vdW": [10.1, 11.9, 13.0]}}}, "fastest_reaction_by_r²SCAN+rVV10_at_250_C": {"equation": "HfCp(NMe₂)₃ → C₁₁H₂₂HfN₃* + H*, by C–H scission", "doubts": ["Some of these results are doubtful; see the notes after them."], "sort": "scission of one of its C–H bonds", "lengths_at_its_top_Å": {"C–H, parting": 1.85}, "reaction_energy_eV": {"r²SCAN+rVV10": 0.15, "rev-vdW-DF2": 0.37, "optB88-vdW": 0.01, "spread": "0.36 eV (240%)"}, "vibrations": "estimated", "log10_prefactor_per_second_at_250_C": 11.2, "notes_on_the_results": {"doubts": ["By r²SCAN+rVV10 at 250 °C its H could return within a second, so its rate holds only if that H is carried off.", "Its saddle wasn't followed down to the reactants and the products.", "Its product has a HfC₁₁H₂₂N₃ with no bond to the face or the layer. Whether that would stay wasn't calculated."]}}, "other_reactions": [{"equation": "[C₂H₃O₂]* + HfCp(NMe₂)₃ → NMe₂* + [C₂H₃O₂]Hf(C₅H₅)(NMe₂)₂*, where the inhibitor's group is in square brackets, and the product has changes beyond this equation (1 C–N bond formed with an inhibitor's C)", "doubts": ["Some of these results are doubtful; see the notes after them."], "r²SCAN+rVV10": {"reaction_energy_eV": -0.41}, "notes_on_the_results": {"doubts": ["Its saddle wasn't followed down to the reactants and the products.", "Other bonds changed too, or an inhibitor was pushed up, and the energies include that."]}}]}, "SiO₂": {"note": "These take the layer as given, though r²SCAN+rVV10 doesn't show it to stay at 150 or 250 or 350 °C.", "cell": "1.45 nm², with 121 atoms in the slab and its layer, 1×1 k-points and a cutoff of 540 eV", "not_searched": ["The clean face's reaction O–H* + HfCp(NMe₂)₃ → O–Hf(NMe₂)₃* + CpH wasn't searched here."], "whole_molecule": {"held_by": "no bond or hydrogen bond, going by distances", "shortest_distances_Å": {"its H to an inhibitor's O": 2.42}, "height_of_its_Hf_above_the_undisturbed_layer's_highest_heavy_atom_Å": 0.4, "bader_charge_of_the_bound_molecule_e": 0.03, "binding_energy_eV": {"r²SCAN+rVV10": -0.92, "rev-vdW-DF2": -0.8, "optB88-vdW": -1.21, "HSE06-D3(BJ)": -0.97, "ωB97M-V": -1.02, "spread": "0.41 eV (45%)"}, "vibrations": "estimated", "desorption": {"log10_prefactor_per_second_at_250_C": 19.1, "log10_rate_constant_per_second": {"r²SCAN+rVV10": [9.4, 11.3, 12.5], "rev-vdW-DF2": [11.0, 12.5, "at once"], "optB88-vdW": [6.0, 8.5, 10.2], "HSE06-D3(BJ)": [8.9, 10.9, 12.2], "ωB97M-V": [8.3, 10.4, 11.8], "spread": [5.0, 4.0, null]}}}, "other_reactions": [{"equation": "[C₂H₃O₂]* + HfCp(NMe₂)₃ → NMe₂* + [C₂H₃O₂]Hf(C₅H₅)(NMe₂)₂, where the inhibitor's group is in square brackets", "doubts": ["Some of these results are doubtful; see the notes after them."], "r²SCAN+rVV10": {"reaction_energy_with_the_by_product_in_the_gas_eV": -0.82}, "notes_on_the_results": {"doubts": ["Its saddle wasn't followed down to the reactants and the products.", "The surface without what leaves was built afresh from the undisturbed layer, which gave a lower form than the search's own. No path to that form was searched."]}}]}}, "comparison": {"about": "These are calculated steps on ideal slabs, and no forecast of whether or where a film grows, even where the methods agree. A rule that we built on such steps called 22 of 50 published cases of selective deposition rightly (44%), where always saying “no selectivity” gets 25. What follows comes from the same states as the rates above. The precursor's uptake is how often an empty site gains it for at least a second. Where the bound molecule stays that long, every collision is assumed to count, less any that a calculated saddle before that state turns back. Otherwise it's the collisions times the chance of its likeliest reaction that leaves its central atom there. It has a range where a product can fall back or carry that atom off, or where the whole molecule, if it ignored its neighbours, would fill most sites but leaves within a second, as the further step that uses that state up takes a second or no time. Where r²SCAN+rVV10 has a by-product leave within that second, its calculated exit is the further step, and gives no range. By our own criterion the inhibitor stays where a lone molecule takes the layer's form within 100 s at 100 Pa, and then can't return to the gas within a second. A form that loses an H to a metal, or an acidic one to a bare metallic nitride's N or a metal's adsorbed O (whose hop to the metal is assumed), stays instead unless it's over 0.2 eV uphill in free energy, with that H adsorbed or gone as H₂ at 0.1 Pa, and always where we lack the H's energy. The layer is then taken to be complete, unless heat removes one of its molecules, or takes one over the top of a scission on a metal (other than a β hydrogen's), within a second, which may only thin it, and the precursor then has no rate. Nor has it where a form that wouldn't last crosses such a top, or loses one of two fragments other than H, sooner than it returns to the gas. Otherwise, where no form stays the surface is taken to be clean, though a few molecules may still break there, and where only another form does, whose layer wasn't calculated, the precursor has no rate. A layer is full by our own cut-off on what a further molecule gains, and a missing molecule's site is as it was before the inhibitor came. Further bonds, cross-links and reactions of a molecule's leftover ligands are left out, and only a few sorts of loss were searched. A form that has given off a by-product is assumed not to return, though on a hydroxylated oxide it might, by taking a neighbouring OH's proton.", "the_inhibitor's_fate": {"Cu(111)": {"note": "These leave out a possible way of decomposing, which wasn't searched.", "r²SCAN+rVV10": ["stays", "stays", "stays"], "rev-vdW-DF2": ["stays", "stays", "stays but may not fill its layer"], "optB88-vdW": ["stays", "stays", "stays"]}, "SiO₂": {"r²SCAN+rVV10": ["is thinned by heat", "is thinned by heat", "is thinned by heat"], "rev-vdW-DF2": ["is thinned by heat", "is thinned by heat", "is thinned by heat"], "optB88-vdW": ["is thinned by heat", "is thinned by heat", "is thinned by heat"], "HSE06-D3(BJ)": ["stays", "is thinned by heat", "is thinned by heat"], "ωB97M-V": ["is thinned by heat", "is thinned by heat", "is thinned by heat"]}}, "log10_of_the_precursor's_uptake_on_Cu(111)_over_that_on_SiO₂": {"without the inhibitor": {"r²SCAN+rVV10": [0.0, -0.1, -0.8], "rev-vdW-DF2": [-1.6, -2.5, -3.1], "optB88-vdW": [-0.1, -0.8, -1.6], "spread": [1.6, 2.4, 2.3]}}, "at_250_C": {"the inhibitor": "By r²SCAN+rVV10, on Cu(111) the inhibitor stays, and on SiO₂ it is thinned by heat. On Cu(111) the layer's form lasts only if the H that it loses is carried off. On Cu(111) H₂O removes a better-held molecule of the layer in about 10^-1 s (C₂H₃O₂* + H₂O → AcOH + OH*, +0.7 eV). What that leaves can differ from the calculated gap. On Cu(111) the layer may decompose far sooner than calculated, by a scission that wasn't searched. On SiO₂ heat removes a better-held molecule of the layer in about 10^-3 s (C₂H₃O₂* + H* → AcOH, +1.6 eV), but that uses up the acidic H, and so only thins it. What that leaves can differ from the calculated gap. On SiO₂ H₂O removes a better-held molecule of the layer in very roughly 10^-2 s (C₂H₃O₂* + H₂O → AcOH + OH*, +0.1 eV). What that leaves can differ from the calculated gap.", "without the inhibitor": "By r²SCAN+rVV10, on Cu(111) the precursor is taken up by reacting (HfCp(NMe₂)₃ → C₁₁H₂₂HfN₃* + H*, by C–H scission), at about 10^4 s⁻¹. On Cu(111) that holds only if the H that it loses doesn't return, which is unlikely unless it reacts further, as the step is uphill in free energy even with that H gone as H₂. On SiO₂ the precursor is taken up by reacting (O–H* + HfCp(NMe₂)₃ → O–Hf(C₅H₅)(NMe₂)₂* + HNMe₂), at about 10^4 s⁻¹. Its calculated uptake is within tenfold on the two by r²SCAN+rVV10 and optB88-vdW, but at least tenfold faster on SiO₂ by rev-vdW-DF2. It's over 1 s⁻¹ on both by all 3 methods."}}}